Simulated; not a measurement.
{"formula": "CdZn4Se5", "space_group": "R3m", "property": "point defect", "of": {"defect": "Cd vacancy"}, "method": {"name": "HSE06 supercell at one k-point, with the atoms held where r²SCAN left them after a search in PBEsol, and corrected for its size", "program": "VASP 6.6.1, with our DFT code for the band gap and the permittivities, and pydefect 0.10.1 for the correction", "known_error": "This sort of defect wasn't checked systematically, but donors' levels deeper than 0.1 eV were 0.3 eV from measured ones on average, and anion vacancies' 0.5 eV; it binds localised holes less deeply than our study in r²SCAN, by up to 2 eV in the widest gaps."}, "notes": ["Charges from +2 to −2 were calculated, in a supercell of 70 atoms whose images lie 10.7 Å apart. There, at one mean-value k-point, away from Γ, VASP relaxed 23 defect structures with PBEsol, and then, with r²SCAN, the best at each charge that the defect held. A relaxation stops, often at its first step in the second functional, once it is predicted to gain under 4 meV more in the first or 8 meV in the second, and that gain is counted. One that runs out of steps may have up to 50 meV left. The size correction (after Kumagai and Oba) uses a static permittivity of 9.6 to 9.8 by axis.", "VASP then ran HSE06 on six of the defect's structures and on the perfect cell, with the atoms held. Those are the states that were stable in r²SCAN or might become so, and the hybrid hasn't tested any other charge. The valence-band top is the perfect cell's highest level, moved by r²SCAN's step from its k-point to the true top, and the gap of 1.9 eV is HSE06's by our DFT code.", "The remaining notes are on the crystal's structure and ground state.", "The gap in r²SCAN is typically 20 to 30% too narrow, by our tests."], "caution": "Some of these results are doubtful; see the notes after them.", "structure": {"cell": {"a": 4.061, "c": 50.14}, "sites": [["Cd", "3a", 0, 0, 0], ["Zn", "3a", 0, 0, 0.1979], ["Zn", "3a", 0, 0, 0.4018], ["Zn", "3a", 0, 0, 0.5958], ["Zn", "3a", 0, 0, 0.7998], ["Se", "3a", 0, 0, 0.0526], ["Se", "3a", 0, 0, 0.2468], ["Se", "3a", 0, 0, 0.4507], ["Se", "3a", 0, 0, 0.6445], ["Se", "3a", 0, 0, 0.8487]], "relaxed_in": "r²SCAN", "starting_structure": "a calculated one from the Alexandria database"}, "values": {"host_band_gap_eV": 1.91, "stable_charges": null, "transition_levels": [{"charges": "+2/+1", "above_valence_band_eV": null, "below_conduction_band_eV": null}, {"charges": "+1/-1", "above_valence_band_eV": null, "below_conduction_band_eV": null}, {"charges": "-1/-2", "above_valence_band_eV": 0.94, "below_conduction_band_eV": 0.97}]}, "ground_state": {"method": "r²SCAN", "program": "our DFT code", "energy_above_hull_meV_per_atom": 17, "magnetic_order": "none"}, "notes_on_the_results": {"notes": ["The study in r²SCAN has these doubts. At a charge of 0 the second hole comes out 1.03 eV less deep than the first, but from plain r²SCAN, which tends to spread such carriers. So that charge may well lie lower, and its energy and levels aren't settled. That charge may be the lowest in mid-gap, so the energy there isn't settled. The hybrid ran only on its structures, so a level beside a charge of 0 isn't settled here either.", "As the Fermi level rises through the gap, the defect's charge seems to go from +2 to +1, then −1, then −2. (+2/+1) isn't settled, and came out 0.17 eV above the valence-band top and 1.74 eV below the conduction-band bottom. (+1/−1) isn't settled, and came out 0.23 eV above the valence-band top and 1.67 eV below the conduction-band bottom. It takes more than one electron at once, but there the charge 0 lies 0.06 eV higher, so near that a negative U isn't shown. (−1/−2) lies 0.94 eV above the valence-band top and 0.97 eV below the conduction-band bottom.", "Counting from the valence-band top, the study from r²SCAN's energies, in the same gap, has (0/−1) unsettled at 0.08 eV; (−1/−2) at 1.11 eV. That study's energy at a charge of −1 isn't plain r²SCAN's, whose self-interaction tends to spread a carrier. The trapped hole's energy is taken from its orbital, as calculated in the same structure without that carrier. Not all of that study's levels are settled.", "At a charge of −2, its 4 nearest Se (at first 2.59 to 2.64 Å away) move about 0.3 Å inwards. At a charge of −1, with one unpaired electron and 62% of the atoms' spin on two Se, its 4 nearest Se (at first 2.59 to 2.64 Å away) move about 0.3 Å inwards. At a charge of +1, with one unpaired electron and 65% of the atoms' spin on two Se, one Se atom nearby moves 1.5 Å towards the site, and then has 1 Se at 2.40 Å and 2 Cd at 2.66 Å. At a charge of +2, one Se atom nearby moves 3.0 Å, into the empty site, and then has 3 Se at 2.49 to 2.76 Å.", "With self-interaction taken out, the study in r²SCAN traps a hole 1.11 eV from the valence-band top, at a charge of −1. Methods can differ by half an eV or more on such a carrier, even on one structure.", "At a charge of 0 or above, the vacancy's holes can bond the anions around it in many ways. So further starting structures brought those anions together, or moved one towards the empty site. The most promising new structures, if any, were also relaxed in r²SCAN, and count where it finds them clearly lower. A still lower one isn't ruled out. That near the valence-band top, and at so high a charge, (+2/+1) may not lie in the gap at all, given the error of the correction for the cell's size.", "At a charge of +2 it has in effect become Se on Cd's site beside a vacancy of Se. No barrier to that change was calculated, so a plain vacancy may persist, with other levels. Only the nearest neighbours are listed, so longer bonds may be left out.", "The remaining notes are on the crystal's structure and ground state.", "Another structure of this formula, one from the Materials Project in space group I-4m2, lies 8 meV per atom below the crystal."]}, "run_times": {"this_property": ["Our DFT code, r²SCAN single point (10 atoms, 49 k-points): 9 s on 4 vCPUs (AMD EPYC).", "Our DFT code, HSE06 single point (10 atoms, 100 k-points): 84 s on 16 vCPUs (AMD EPYC).", "Our DFT code, r²SCAN single point with band energies (10 atoms, 100 k-points, bands at 4 k-points): 11 s on 4 vCPUs (AMD EPYC).", "Our DFT code, r²SCAN DFPT Γ-point phonons, permittivity and Born charges with their ground state (10 atoms, 121 k-points, further k-points of its own for the field's response): 79 s on 16 vCPUs (AMD EPYC).", "pydefect, finite-size charge corrections, 32 runs: 2 to 6 s each on 4 vCPUs (AMD EPYC), summing to 87 s.", "Its runs, timed or not, include those on the perfect crystal, and the semilocal search for the defect's structures."]}}